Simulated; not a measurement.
{"formula": "AlTe", "space_group": "C2/m", "property": "electric field gradients and quadrupole couplings", "method": {"name": "r²SCAN+rVV10", "program": "dft", "known_error": "In our tests on 74 crystals, 83 quadrupole couplings of various elements lay typically 10% from the measured ones, and within 25% four times in five, though small ones can be far off."}, "notes": ["The gradients are for atoms at rest. Vzz is the tensor's principal value of largest size. A coupling is the size of eQVzz/h, for the isotope's tabulated quadrupole moment Q (Stone, IAEA, INDC(NDS)-0833, 2021).", "Spin–orbit coupling is left out, which can move the gradients at and beside Te. In our tests it moved some heavy elements' by next to nothing, and Bi's in Bi₂Se₃ by over half.", "The remaining notes are on the crystal's structure and ground state.", "Without spin–orbit coupling, a narrow gap in r²SCAN+rVV10 of a compound of Sb, Te, Hg or Tl can be too wide as well as too narrow."], "caution": "Some of these results are doubtful; see the notes after them.", "structure": {"cell": {"a": 10.295, "b": 4.07, "c": 6.592, "beta": 102.91}, "sites": [["Al", "4i", 0.1136, 0, 0.4533], ["Te", "4i", 0.3283, 0, 0.7763]], "relaxed_in": "r²SCAN+rVV10", "starting_structure": "a calculated one from the Alexandria database"}, "values": {"sites": {"Al": {"Vzz_1e21_V_per_m2": -3.45, "asymmetry": 0.03, "Vzz_axis": "towards a neighbouring Al", "isotope": "27Al", "quadrupole_coupling_size_MHz": 12.2, "highest_NQR_line_MHz": 3.66}, "Te": {"Vzz_1e21_V_per_m2": 6.24, "asymmetry": 0.99}}}, "ground_state": {"method": "r²SCAN+rVV10", "program": "dft", "energy_above_hull_meV_per_atom": 66, "magnetic_order": "none"}, "notes_on_the_results": {"notes": ["By Löwdin's projections, Al's p orbital along the axis of Vzz holds 0.77 electrons, and the two across it 0.54 each on average. These counts move charge from anions to cations, so they compare only between sites with like neighbours, and to about 0.03 electron. In our tests such counts followed large changes of a gradient, but not always those of about 10%.", "Where the asymmetry is near 1, Vzz's sign and axis say little.", "The remaining notes are on the crystal's structure and ground state.", "The crystal's relaxation began in space group P-1 with 4 atoms in the primitive cell, and ended within 0.03 Å of the higher symmetry of space group C2/m.", "Another structure of this formula, one built by analogy with a form of GaTe, in space group C2/m too but with its atoms arranged differently, lies 63 meV per atom below the crystal."]}, "run_times": {"this_property": ["r²SCAN+rVV10 single point with electric field gradients (4 atoms, 315 k-points): 15 s on 4 vCPUs (Intel Xeon).", "r²SCAN+rVV10 single point (4 atoms, 315 k-points): 24 s on 4 vCPUs (Intel Xeon).", "Together these used 2.6 vCPU-minutes."]}}